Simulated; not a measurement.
{"material": "amorphous Zr₀.₆Si₀.₄O₂ on monolayer WSe₂", "family": "amorphous insulators on monolayer channels", "design": {"channel": "WSe2", "host": "Zr", "guest": "Si", "share": 0.4, "nitrogen": 0}, "what": "band alignment of amorphous Zr₀.₆Si₀.₄O₂ and monolayer WSe₂, as the mean of 16 stacks", "method": "A stack is periodic, with one perfect trigonal prismatic sheet of 12 formula units between the two faces of a film of the insulator. The film was melted and quenched alone by the learned potential PET-MAD, with every mass set to 25 u, and four hydrogens on each face, which extra anions balance (two H₂O in an oxide). Restraints kept it within 21 Å, the anions apart, and each hydrogen on an anion near its face. That potential, with D3's dispersion, laid the sheet on the film and set the stack's height. Then r²SCAN+rVV10 relaxed its atoms for up to about eight steps at Γ, and r²SCAN at one other k-point lined up the sheet and the film's middle by the potentials at their atoms. The insulator's edges are medians over 6 cells of the glass alone, which PET-MAD quenched and r²SCAN relaxed. They are from PBE0 with 1/ε∞ of exact exchange, in one snapshot of PET-MAD's zero-point and 300 K vibrations. The sheet is cut from the 2H crystal, as r²SCAN+rVV10 relaxes that. Its edges are the free sheet's in HSE06, each moved as spin–orbit coupling moves r²SCAN's. The code is our DFT code, but for the crystal, the spin–orbit shifts and the glass's ε∞, which are VASP's. The optical permittivity is from r²SCAN in VASP.", "check_against_measurements": {"summary": "This method failed its check, against 20 barriers for holes by photoemission on MoS₂ and WS₂ of one or more layers. A change of insulator was 1.31 eV off (root mean square), where 0.5 was allowed and predicting no change gives 1.28. The values were 1.0 eV off, and the worst, one each of TiO₂ and ZnO, 2.5 eV. Three changes of channel on silica were 0.95 eV off, against 0.57. Six conduction edges by internal photoemission were from 0.4 eV too low to 1.4 eV too high. These figures are from before hydrogen was tethered to the anions in the melt. The channel's gap, which the barrier for electrons subtracts, is unchecked, as are the density, the permittivity and the bonds.", "properties": {}}, "caveats": ["The barriers rest on the dipoles of the film's faces, which the potential and the assumed amount of hydrogen set, and the standard errors leave that out. The potential feels no long-range field, and nothing keeps a film unpolarised. So a stack's barriers are for the film's middle, between faces whose own can differ by 2 eV. An insulator that is grown on a sheet may meet it quite differently, and its screening of the sheet's gap isn't included.", "A stack has a gap if r²SCAN gives it over 0.3 eV at its one k-point. The others are averaged in, and the mean is unsound if they are the majority.", "By our own rule, a cell is partly crystallised if its cations' strongest Bragg peak is over half a perfect crystal's. Glassy ones have 0.15 to 0.4 of it, and some lie between.", "The hybrid's gaps of these glasses can miss those of real films by about 2 eV either way. Silica's is 9.9 eV against a measured 8.9 (Afanas'ev and Stesmans, 2000).", "The quick quench leaves defects in some films, such as molecules of water, or silicon with under four anions."], "percent_of_stacks_with_a_gap": 100.0, "channel_gap_ev": 1.763, "values": {"electron_barrier_ev": 1.179, "hole_barrier_ev": 3.785, "insulator_gap_ev": 6.727, "density_g_cm3": 3.829, "optical_permittivity": 3.316}, "standard_errors_of_sampling": {"electron_barrier_ev": 0.097, "hole_barrier_ev": 0.09, "insulator_gap_ev": 0.061, "density_g_cm3": 0.043, "optical_permittivity": 0.032}, "standard_deviation_between_stacks_ev": 0.33, "with_the_glass_edges_from": {"r2scan": {"electron_barrier_ev": 0.358, "hole_barrier_ev": 2.431}, "hse06": {"electron_barrier_ev": 0.715, "hole_barrier_ev": 3.19}, "dielectric_dependent_pbe0_at_rest": {"electron_barrier_ev": 1.245, "hole_barrier_ev": 3.906}}, "partly_crystallised_but_counted_with_the_rest": {"stacks": "0 of 16", "cells_of_the_glass": "0 of 6"}, "estimate_for_four_sheets": {"how": "No such stack was calculated. Four free sheets' edges are placed by the potentials at their outermost sheet's atoms, in the monolayer's line-up. They are from a 6×6 k-mesh, which can widen the gap by about 0.1 eV.", "electron_barrier_ev": 1.295, "hole_barrier_ev": 3.842, "channel_gap_ev": 1.59}, "definitions": "The barrier for holes is the channel's valence edge less the insulator's, and that for electrons is the insulator's conduction edge less the channel's. By our own rule, the glass's valence edge passes over one filled level for every 20 anions, which in oxides usually puts it 0.2 to 0.7 eV under the highest, and with nitrogen can put it further. Its conduction edge passes over up to as many empty levels that are spread over fewer than ten atoms.", "run_times": ["r²SCAN and HSE06 on the channel in our DFT code, 2 runs (3 to 12 atoms): 24 to 45 s each on 16 vCPUs (AMD EPYC, Intel Xeon).", "melt, quench and vibrations of the glass with PET-MAD, 6 runs (105 atoms): 1,181 to 1,304 s each on 4 vCPUs (Intel Xeon).", "r²SCAN relaxation of the glass in our DFT code, 6 runs (105 atoms): 92 to 478 s each on 16 vCPUs (AMD EPYC, Intel Xeon).", "levels of the glass in our DFT code, once with HSE06 and twice with dielectric-dependent PBE0, 6 runs (105 atoms): 206 to 408 s each on 16 vCPUs (AMD EPYC, Intel Xeon).", "melt and quench of the film with PET-MAD, 16 runs (138 atoms): 1,453 to 2,209 s each on 4 vCPUs (AMD EPYC, Intel Xeon).", "relaxation of the sheet on the film with PET-MAD and D3, 16 runs (174 atoms): 451 to 683 s each on 4 vCPUs (AMD EPYC).", "r²SCAN+rVV10 relaxation of the stack in our DFT code, 16 runs (174 atoms): 61 to 238 s each on 16 vCPUs (AMD EPYC, Intel Xeon)."]}